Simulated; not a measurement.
{"formula": "C3H8NaO6P", "space_group": "P2_1/c", "property": "effective masses", "method": {"name": "r²SCAN+rVV10 without spin–orbit coupling or phonons, as the bare bands' conductivity masses, averaged over each edge's carriers at 300 K", "program": "The DFT code and BoltzTraP2 26.3.1"}, "notes": ["A carrier's mass is the harmonic mean over directions.", "The distance to the next band is the least at one k-point, among the states within 0.1 eV of the edge.", "A density-of-states mass gives the effective density of states at 300 K, and can lie under the conductivity mass where a band isn't parabolic.", "Values are capped at 50 mₑ. A heavier mass is only rough, and the interpolation's noise can make it far too light.", "Coordinates of k are in the reciprocal axes of the conventional cell.", "The remaining notes are on the crystal's structure and ground state.", "The gap in r²SCAN+rVV10 is typically 20 to 30% too narrow, by our tests."], "caution": "Some of these results are doubtful; see the notes after them.", "values": {"electron_mass_mₑ": 5.9, "electron_masses_by_direction_mₑ": {"at 3° from a": 2.8, "along b": 7.6, "at 3° from the normal to the ab plane": "over 50"}, "electron_density_of_states_mass_mₑ": 6.6, "effective_density_of_conduction_states_at_300_K_per_cm3": 4.2e+20, "conduction_bottom_at": "zone-boundary point k = (0.5, 0, 0)", "distance_to_the_next_conduction_band_eV": 0.0, "hole_mass_mₑ": 5.2, "hole_masses_by_direction_mₑ": {"at 19° from a": 3.6, "at 19° from the normal to the ab plane": 5.2, "along b": 9.3}, "hole_density_of_states_mass_mₑ": 4.5, "effective_density_of_valence_states_at_300_K_per_cm3": 2.4e+20, "valence_top_at": "zone-boundary point k = (0.5, 0, 0)", "distance_to_the_next_valence_band_eV": 0.0}, "structure": {"cell": {"a": 5.876, "b": 9.464, "c": 13.569, "beta": 113.46}, "sites": [["Na", "4e", 0.167, 0.0128, 0.141], ["H", "4e", 0.051, 0.0053, 0.5973], ["H", "4e", 0.0413, 0.0131, 0.2953], ["H", "4e", 0.1131, 0.2084, 0.7638], ["H", "4e", 0.264, 0.0315, 0.428], ["H", "4e", 0.2832, 0.1227, 0.952], ["H", "4e", 0.3305, 0.0187, 0.8752], ["H", "4e", 0.3736, 0.7256, 0.1402], ["H", "4e", 0.3891, 0.1274, 0.5814], ["C", "4e", 0.0994, 0.5268, 0.8769], ["C", "4e", 0.1508, 0.685, 0.8806], ["C", "4e", 0.1981, 0.7467, 0.9899], ["P", "4e", 0.432, 0.7238, 0.8521], ["O", "4e", 0.0498, 0.2383, 0.1956], ["O", "4e", 0.1022, 0.6432, 0.5004], ["O", "4e", 0.2213, 0.0969, 0.8764], ["O", "4e", 0.3551, 0.674, 0.0713], ["O", "4e", 0.3677, 0.6853, 0.7364], ["O", "4e", 0.4813, 0.1278, 0.111]], "relaxed_in": "r²SCAN+rVV10", "starting_structure": "a measured one from the Crystallography Open Database"}, "ground_state": {"method": "r²SCAN+rVV10", "program": "dft", "energy_above_hull_meV_per_atom": 176, "magnetic_order": "none"}, "notes_on_the_results": {"notes": ["Electrons, whose edge lies at the zone-boundary point k = (0.5, 0, 0): 2.75 mₑ at 3° from a, 7.57 along b and 64 at 3° from the normal to the ab plane, with a harmonic mean of 5.87. Their density-of-states mass, with all bands and valleys, is 6.57 mₑ. At the edge's own wavevector, the next band lies 0.02 eV higher. Among the states within 0.1 eV of the edge, that vertical distance falls to zero."], "on_the_method": {"known_error": "We have no test on bands as narrow as its electrons' and holes', whose masses depend strongly on the functional, and whose real carriers often hop as small polarons."}}, "run_times": {"this_property": ["r²SCAN+rVV10 single point with band energies, 5 runs (76 atoms, 16 k-points): from 20 s (bands at 32 k-points) to 85 s (bands at 320 k-points) on 16 vCPUs (AMD EPYC), summing to 4.6 min.", "BoltzTraP2, band interpolation and Boltzmann transport (76 atoms, 8 bands, 279 irreducible k-points): 4 s on 4 vCPUs (AMD EPYC).", "Together these used 74 vCPU-minutes."]}}